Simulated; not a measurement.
{"formula": "La4Zn2Al", "space_group": "R-3m", "property": "magnetic ground state among collinear orders", "method": {"name": "r²SCAN", "program": "dft", "known_error": "On metals with no moment on V to Ni or in an f shell in our tests, it told rightly whether a magnet has a net moment or is an antiferromagnet in 4 of 7, gave moments to 7 of 18 that have no magnetic order, and made weak magnets' moments several times too large. Its competing phases and elements may have used any of our builds. Put on one zero, their energies agreed within 0.13 meV per atom in nine of ten, but about one magnetic run in fifty ended in another state."}, "notes": ["The moments are spins alone, and a site's is that within a sphere whose radius is about 0.4 of its atom's shortest bond.", "A label such as La1 counts that element's sites, in the structure's order."], "caution": "Some of these results are doubtful; see the notes after them.", "structure": {"cell": {"a": 5.251, "c": 25.439}, "sites": [["La", "6c", 0, 0, 0.1302], ["La", "6c", 0, 0, 0.3825], ["Zn", "6c", 0, 0, 0.2559], ["Al", "3a", 0, 0, 0]], "relaxed_in": "r²SCAN", "starting_structure": "a calculated one from the Alexandria database"}, "values": {"magnetic_order": "antiferromagnetic", "kind_of_order_is_decided_in_this_method": false, "net_moment_μB_per_formula_unit": 0.0, "site_moments_μB": {"La1": [0.18, -0.18], "La2": [0.05, -0.05]}, "list_of_orders": [{"order": "the ground state's order (spins opposed in all of the La1–La1 pairs at 6.63 Å)", "energy_meV_per_magnetic_atom": -1.4}, {"order": "no moments", "energy_meV_per_magnetic_atom": 0}]}, "ground_state": {"method": "r²SCAN", "program": "dft", "energy_above_hull_meV_per_atom": 91}, "notes_on_the_results": {"notes": ["By their coarse meshes of k-points, the list's energies can be several meV off.", "The magnetic order is undecided, since the lowest states are too close to rank with confidence. The values are for one of them. Spins are parallel out to 6.34 Å, and opposed in all of the La1–La1 pairs at 6.63 Å and in none at 8.23 Å. The spins form (001) layers 1.9 to 6.6 Å apart, two up and two down. DFT often gives a metal weak moments that the real one lacks, so this one's may not be real.", "This is the lowest state found from nine collinear starts. The list's distances and energies, per magnetic atom, are from rougher runs with fewer k-points, on the structure relaxed from parallel spins. With the full k-points, and relaxed only where that promised a gain, this state lies 3.6 meV per magnetic atom below the state without moments. Relaxing this order promised next to no gain, so its structure is the one to which the parallel start relaxed. The atoms that count as magnetic here are half of the La."]}}